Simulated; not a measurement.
{"formula": "C3H5ClN2O", "space_group": "P2_1/c", "property": "refractive index and optical absorption", "method": {"name": "r²SCAN+rVV10 by independent particles, moved to HSE06's gap, without excitons, local fields, phonons or spin–orbit coupling", "program": "dft", "known_error": "In our tests on three crystals of molecules or rare-gas atoms the refractive index was 6 to 9% too high, partly because their relaxed cells are denser than the measured ones."}, "notes": ["Local fields, which are strong in a molecule or a molecular ion, would lower the index most along its bonds, and can halve the birefringence, though they hardly changed a carbonate's.", "The onsets rest on HSE06's gap, which is too narrow in such crystals, and leave out excitons, which lower a real edge and so take back much of that error, or reverse it. In our two tests, that gap lay 0.3 and 0.4 eV above the measured edge of absorption.", "Coordinates of k are in the reciprocal axes of the conventional cell.", "The remaining notes are on the crystal's structure and ground state.", "In a crystal of molecules, the gap in r²SCAN+rVV10 was typically 35 to 45% narrower than by G₀W₀ in our tests."], "structure": {"cell": {"a": 4.178, "b": 10.614, "c": 11.509, "beta": 108.26}, "sites": [["C", "4e", 0.1194, 0.0765, 0.2067], ["C", "4e", 0.2203, 0.5523, 0.8673], ["C", "4e", 0.3637, 0.6022, 0.7863], ["H", "4e", 0.0515, 0.2054, 0.4055], ["H", "4e", 0.0174, 0.1523, 0.1438], ["H", "4e", 0.2112, 0.5838, 0.9551], ["H", "4e", 0.3713, 0.5374, 0.6133], ["H", "4e", 0.5001, 0.6885, 0.7893], ["O", "4e", 0.1119, 0.6354, 0.1366], ["N", "4e", 0.0719, 0.0581, 0.3147], ["N", "4e", 0.2998, 0.5208, 0.6895], ["Cl", "4e", 0.3987, 0.1788, 0.9805]], "relaxed_in": "r²SCAN+rVV10", "starting_structure": "a measured one from the Crystallography Open Database"}, "values": {"refractive_index_at_long_wavelengths": 1.7, "electronic_permittivity": 2.89, "refractive_index_at_589_nm": 1.73, "refractive_index_at_589_nm_by_polarisation": {"at 34° from a": 1.62, "along b": 1.75, "at 16° from c": 1.8}, "birefringence_at_long_wavelengths": 0.165, "birefringence_at_589_nm": 0.176, "abbe_number": 38, "onset_of_direct_absorption_at_1_per_μm_eV": 5.89, "onset_above_band_gap_eV": 0.22, "onset_of_direct_absorption_at_10_per_μm_eV": 5.98, "direct_absorption_at_589_nm_per_μm": 0, "efficiency_of_an_ideal_solar_cell_0.5_μm_thick_by_direct_absorption_percent": 0.0}, "ground_state": {"method": "r²SCAN+rVV10", "program": "dft", "energy_above_hull_meV_per_atom": 346, "magnetic_order": "none"}, "notes_on_the_results": {"notes": ["Every transition is moved up by 1.00 eV, which makes the least direct gap 5.86 eV, as in HSE06. The band gap in HSE06 is 5.67 eV, and without phonons nothing is absorbed between the two.", "The transition across r²SCAN+rVV10's least direct gap, at the zone-boundary point k = (0.5, 0, 0), is forbidden or nearly so: its Kane energy 2|p|²/m is under 0.01 eV. The first transition at that point whose mean Kane energy is 1 eV or more lies 0.28 eV higher.", "The polarisations' onsets lie close together: their spread, from where one reaches 1 per μm to where all do, is 0.05 eV.", "Up to 13 eV, the mean ε₂, smoothed by 0.1 eV, has peaks of 3.8 at 6.2 eV, 2.7 at 7.8 eV, 2.3 at 8.3 eV and 2.0 at 9.7 eV."]}, "run_times": {"this_property": ["HSE06 single point with band energies (48 atoms, 12 k-points, bands at 7 k-points): 33 s on 16 vCPUs (Intel Xeon).", "r²SCAN+rVV10 single point with independent-particle optics (48 atoms, 40 k-points, 20-point k-mesh for the optics, 197 bands, k·p interpolation between the k-points): 38 s on 16 vCPUs (Intel Xeon).", "r²SCAN+rVV10 single point with independent-particle optics (48 atoms, 40 k-points, 1 k-point for the optics, 79 empty bands): 17 s on 16 vCPUs (Intel Xeon).", "Together these used 23 vCPU-minutes."]}}